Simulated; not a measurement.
{"formula": "LiBr", "space_group": "Fm-3m", "property": "the optical frequencies, with the atoms that move in each", "method": {"name": "lattice dynamics at Γ, starting from the crystal as relaxed in HSEsol", "program": "our DFT code", "run_in": "HSEsol", "as_run": ["Our DFT code calculated the vibrations at Γ by perturbation theory in HSEsol, for the relaxed crystal."], "in_general": "The harmonic frequencies at the zone centre of the primitive cell are calculated in the ground state's own method and magnetic order, for a metal or an insulator. They leave out the longitudinal shift, anharmonicity and the rest of the zone, so they can't show that a crystal is stable. Against 15 or more crystals' measurements, r²SCAN's and HSE06's highest frequency was typically 2 or 3% off, more if soft. Our DFT code gives the force constants, or VASP the forces on displaced atoms, from which our own scripts take them. The scripts impose the crystal's symmetry and the acoustic sum rule, and find the modes."}, "notes": ["Our DFT code calculated the vibrations at Γ by perturbation theory in HSEsol, for the relaxed crystal."], "structure": {"cell": {"a": 5.412}, "sites": [["Li", "4a", 0, 0, 0], ["Br", "4b", 0.5, 0.5, 0.5]], "relaxed_in": "HSEsol", "starting_structure": "a measured one from the Crystallography Open Database"}, "values": {"lowest_optical_vibration_at_Γ_in_cm⁻¹": 172, "highest_vibration_at_Γ_without_the_longitudinal_shift_in_cm⁻¹": 172}, "notes_on_the_results": {"notes": ["Optical vibrations at Γ in cm⁻¹: 172 (×3). Its kinetic energy is 92% Li. In a polar crystal these are the transverse frequencies.", "Each element's frequency in cm⁻¹, if one of its atoms moved in every primitive cell, all in step, with the other atoms held, as a root mean square over sites and directions: Li 165 and Br 49. That leaves out the forces between an atom and its own copies, the nearest 3.8 Å away, so an atom that moved alone could be far faster. The root mean square of all the frequencies at Γ, with the three acoustic ones as zero, is 121 cm⁻¹."]}, "run_times": {"this_calculation": ["Our DFT code, HSEsol DFPT Γ-point phonons with their ground state (2 atoms, 6×6×6 k-mesh): 18 s on 16 vCPUs (Intel Xeon)."]}}